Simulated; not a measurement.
{"formula": "CuAuZn2", "space_group": "Pmmn", "property": "orbital make-up of the electronic states", "method": {"name": "r²SCAN, with Löwdin's projections of the states", "program": "our DFT code", "known_error": "In our tests on 61 crystals, our DFT code and VASP agreed within 0.05 eV on a centre and 1 point on a share nine times in ten, but another choice of orbitals often changes a share by 10 to 60% of itself, and typically moves a centre by 0.1 eV, or by 0.3 for an early metal's d and 0.7 for a metal's p."}, "notes": ["Our DFT code projects the states on free atoms' orbitals, made orthogonal by Löwdin's method, and our own script averages over energy, so counts and shares are approximate.", "A shell's centre is the mean energy of the middle 80% of its filled states, over all its element's atoms, and its marks are the means around their 10% and 90% points. Its count includes its share of the bonds, so a formally empty shell has one too.", "In our tests against measurement (in arXiv:1505.05245 and arXiv:2007.11150), r²SCAN put the d states of Zn and Cd 1.6 to 3.2 eV too high.", "Energies are from the Fermi level, and states are counted down to −12 eV, or −17 for Zn 3d. A shell may have gaps between its marks, so its centre is a mean and needn't be a level. Weight in a distant band can pull a mark far out, and the centre too.", "Densities of states are of both spins, and are converged to about 5%, except beside narrow peaks and in dips. Those at the Fermi level are averaged over about 0.1 eV, so beside a steep edge they take in its tail.", "These states are calculated without spin–orbit coupling, which would split Au 5d."], "caution": "Some of these results are doubtful; see the notes after them.", "values": {"filled_shells": {"Cu 3d": {"electrons_per_atom": 9.8, "centre_eV": -3.12, "lower_mark_eV": -4.4, "upper_mark_eV": -2.5}, "Au 5d": {"electrons_per_atom": 9.8, "centre_eV": -5.47, "lower_mark_eV": -7.5, "upper_mark_eV": -3.7}, "Zn 3d": {"electrons_per_atom": 10.0, "centre_eV": -7.87, "lower_mark_eV": -8.3, "upper_mark_eV": -6.9}}, "states_at_the_fermi_level_per_eV_per_atom": 0.26, "mean_states_per_eV_per_atom_in_ranges_from_the_fermi_level": {"−1.5 to 0 eV": 0.29, "−0.3 to 0 eV": 0.27, "0 to 0.3 eV": 0.26, "0 to 1.5 eV": 0.23}, "shares_at_the_fermi_level_percent": {"Cu 3d": 8, "Au 5d": 6, "Zn 3d": 1, "the rest": 85}, "states_at_the_fermi_level_per_eV_per_atom_of_its_element": {"Cu 3d": 0.08, "Au 5d": 0.063, "Zn 3d": 0.006}}, "structure": {"origin_choice": 2, "cell": {"a": 4.404, "b": 5.594, "c": 4.577}, "sites": [["Cu", "2a", 0.25, 0.25, 0.192], ["Au", "2b", 0.25, 0.75, 0.1836], ["Zn", "4e", 0.25, 0.5007, 0.6869]], "relaxed_in": "r²SCAN", "starting_structure": "a calculated one from the Alexandria database"}, "ground_state": {"method": "r²SCAN", "program": "our DFT code", "energy_above_hull_meV_per_atom": 6, "magnetic_order": "none"}, "notes_on_the_results": {"notes": ["Within 1.5 eV of the Fermi level the density of states, per eV and atom and averaged over about 0.1 eV, is highest (0.33) at −1.30 eV. Within 1.5 eV of the Fermi level it is lowest (0.18) at +1.30 eV.", "The rest of the states lies in shells that aren't named, such as most elements' outer s, or in no orbital, as between the atoms. At the Fermi level it is so large that the named shells are a poor description. Most metals' empty p shells aren't projected on, so their neighbours' counts and shares take in part of that weight.", "The remaining notes are on the crystal's structure and ground state.", "The crystal lies 6 meV per atom above another structure of this formula, one from Alexandria in space group I-4m2."]}, "run_times": {"this_property": ["Our DFT code, r²SCAN single point with density of states (8 atoms, 448 k-points, 2,520-point k-mesh for the density of states): 30 s on 16 vCPUs (Intel Xeon)."]}}